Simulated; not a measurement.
{"formula": "Mg14NiCoO16", "space_group": "P4/mmm", "property": "band gap", "method": {"name": "HSE06, without phonons or spin–orbit coupling", "program": "dft", "known_error": "In our tests on 44 magnetic insulators of 3d metals, HSE06 missed the measured gap, mostly an edge of absorption, by 0.7 eV on average, and was usually too wide."}, "notes": ["Excitations within a partly filled d shell can absorb light far below this gap.", "The remaining notes are on the crystal's structure and ground state.", "r²SCAN+U can choose the wrong magnetic order, or give one to a crystal that really has none."], "structure": {"cell": {"a": 8.412, "c": 4.207}, "sites": [["Mg", "2e", 0, 0.5, 0.5], ["Mg", "4k", 0.2495, 0.2495, 0.5], ["Mg", "4l", 0.2489, 0, 0], ["Mg", "4n", 0.2499, 0.5, 0], ["Ni", "1b", 0, 0, 0.5], ["Co", "1d", 0.5, 0.5, 0.5], ["O", "1a", 0, 0, 0], ["O", "1c", 0.5, 0.5, 0], ["O", "2f", 0, 0.5, 0], ["O", "4j", 0.25, 0.25, 0], ["O", "4m", 0.2506, 0, 0.5], ["O", "4o", 0.2468, 0.5, 0.5]], "relaxed_in": "r²SCAN+U (U = 2.4 eV on Ni and 2.3 eV on Co)", "starting_structure": "a calculated one from the Materials Project"}, "values": {"band_gap_eV": 4.67, "gap_type": null, "least_direct_gap_eV": null, "sizes_of_the_largest_moments_within_atomic_spheres_μB": {"Co": 2.6, "Ni": 1.69}}, "ground_state": {"method": "r²SCAN+U", "program": "dft", "energy_above_hull_meV_per_atom": 1, "band_gap_eV": 3.55, "magnetic_order": "antiferromagnetic"}, "notes_on_the_results": {"notes": ["Whether the gap is direct is left open, since the calculated cell, of 64 atoms, is nearly 32 copies of a smaller one, whose bands it folds together."]}, "run_times": {"this_property": ["HSE06 single point with band energies (64 atoms, 12 k-points, bands at 5 k-points, spin-polarised): 2.6 min on 32 vCPUs (AMD EPYC)."]}}